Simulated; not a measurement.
{"formula": "Cu6Au3Ge", "space_group": "P2_1/m", "property": "relaxed structure and formation energy", "method": {"name": "r²SCAN", "program": "dft", "known_error": "On alloys and other crystals with few anions or none in our tests, it missed measured formation enthalpies by 0.05 eV per atom and volumes by 1.5% on average. Its competing phases and elements may have used any of our builds. Put on one zero, their energies agreed within 0.13 meV per atom in nine of ten, but about one magnetic run in fifty ended in another state."}, "notes": ["A learned potential took the relaxation's first steps, and DFT finished it. No distortion of lower symmetry was looked for, except any that an order of spins or orbitals brings, so the crystal may be unstable against one.", "The values with spin–orbit coupling rest on a further run, with no atom moved. All the others leave it out.", "The hull is built from a list of measured and predicted phases of these elements, in the same method. Most of those were relaxed by a learned potential and then loosely by DFT, which in a few left the potential's cell as it was.", "In our tests the cohesive energies of 22 transition metals missed by 0.4 eV per atom on average, and a compound carries its elements' errors in proportion.", "The states at the Fermi level are averaged over about 0.1 eV.", "A label such as Cu1 counts that element's sites, in the structure's order.", "The formation energy is relative to fcc Cu, fcc Au and diamond Ge.", "Our list of phases has no other structure of this formula, so none was compared."], "structure": {"cell": {"a": 7.148, "b": 4.411, "c": 9.411, "beta": 111.54}, "sites": [["Cu", "2e", -0.0009, 0.25, 0.3205], ["Cu", "2e", 0.1879, 0.25, 0.1315], ["Cu", "2e", 0.387, 0.25, 0.9266], ["Cu", "2e", 0.6002, 0.25, 0.7232], ["Cu", "2e", 0.7817, 0.25, 0.5381], ["Cu", "2e", 0.9936, 0.25, 0.8298], ["Au", "2e", 0.1725, 0.25, 0.6221], ["Au", "2e", 0.5829, 0.25, 0.225], ["Au", "2e", 0.7942, 0.25, 0.0207], ["Ge", "2e", 0.3786, 0.25, 0.4207]], "relaxed_in": "r²SCAN", "before_relaxation": {"source": "a calculated one from the Alexandria database", "space_group": "P2_1/m", "cell": {"a": 7.279, "b": 4.459, "c": 9.484, "beta": 111.22}, "sites": [["Cu", "2e", 0.0012, 0.25, 0.3226], ["Cu", "2e", 0.1889, 0.25, 0.1334], ["Cu", "2e", 0.3897, 0.25, 0.9282], ["Cu", "2e", 0.6015, 0.25, 0.7249], ["Cu", "2e", 0.7851, 0.25, 0.5399], ["Cu", "2e", 0.9939, 0.25, 0.8307], ["Au", "2e", 0.1736, 0.25, 0.6242], ["Au", "2e", 0.5827, 0.25, 0.2267], ["Au", "2e", 0.7952, 0.25, 0.0226], ["Ge", "2e", 0.3814, 0.25, 0.4251]]}}, "values": {"formation_energy_eV_per_atom": 0.002, "energy_above_hull_meV_per_atom": 43, "cohesive_energy_eV_per_atom": 3.75, "band_gap_eV": 0.0, "states_at_fermi_level_per_eV_per_atom": 0.28, "unenhanced_sommerfeld_coefficient_mJ_per_K2_per_mol_of_atoms": 0.67, "density_g_per_cm3": 12.57, "volume_Å3_per_atom": 13.8, "magnetic_order": "none", "formation_energy_with_spin_orbit_eV_per_atom": -0.007, "band_gap_with_spin_orbit_eV": 0.0, "states_at_fermi_level_with_spin_orbit_per_eV_per_atom": 0.29, "dimensions_of_bonding": 3, "is_polar": false, "nearest_neighbours_Å": {"Cu–Ge": 2.52, "Cu–Cu": 2.53, "Cu–Au": 2.61}, "neighbours": {"Cu1": "1 Ge at 2.52 Å, 6 Cu at 2.60 to 2.99 Å and 5 Au at 2.65 to 2.77 Å [anticuboctahedron]", "Cu2": "1 Ge at 2.56 Å, 7 Cu at 2.60 to 2.79 Å and 4 Au (1 at 2.62, 1 at 2.63 and 2 at 2.66 Å) [anticuboctahedron]", "Cu3": "5 Cu at 2.62 to 2.85 Å and 7 Au at 2.64 to 2.71 Å [anticuboctahedron]", "Cu4": "5 Cu at 2.53 to 2.85 Å, 3 Ge (2 at 2.62 and 1 at 2.70 Å) and 4 Au (1 at 2.63, 2 at 2.70 and 1 at 2.85 Å) [anticuboctahedron]", "Cu5": "5 Cu at 2.53 to 2.99 Å, 3 Ge (2 at 2.58 and 1 at 2.68 Å) and 4 Au (1 at 2.61 and 3 at 2.76 Å) [anticuboctahedron]", "Cu6": "8 Cu at 2.60 to 2.66 Å and 4 Au (1 at 2.67, 1 at 2.70 and 2 at 2.75 Å) [anticuboctahedron]", "Au1": "9 Cu at 2.61 to 2.85 Å, 1 Ge at 2.79 Å and 2 Au at 2.85 Å [anticuboctahedron]", "Au2": "8 Cu at 2.63 to 2.77 Å, 1 Ge at 2.74 Å and 3 Au at 2.85 Å [anticuboctahedron]", "Au3": "11 Cu at 2.62 to 2.75 Å and 1 Au at 2.85 Å [anticuboctahedron]", "Ge": "8 Cu at 2.52 to 2.70 Å, 2 Au at 2.74 and 2.79 Å and 2 Ge at 2.86 Å [anticuboctahedron]"}, "lowest_mixture_of_other_formulas": [{"formula": "Cu3Au", "space_group": "Pm-3m", "share_of_atoms": 0.6, "formation_energy_eV_per_atom": -0.041, "structure_is_from": "the Materials Project"}, {"formula": "CuAu", "space_group": "P4/mmm", "share_of_atoms": 0.3, "formation_energy_eV_per_atom": -0.055, "structure_is_from": "the Materials Project"}, {"formula": "Ge", "share_of_atoms": 0.1}], "energy_above_that_mixture_meV_per_atom": 43}, "notes_on_the_results": {"notes": ["The relaxed crystal is itself among the listed phases, one from Alexandria.", "No lower state came from starting with parallel spins."]}, "run_times": {"relaxation_and_ground_state": ["The learned potential PET-MAD, first guess at the structure, which DFT may not use (20 atoms): 13 s on 4 vCPUs (AMD EPYC).", "r²SCAN single point (20 atoms, 36 k-points, spin-polarised): 38 s on 4 vCPUs (Intel Xeon).", "r²SCAN single point, 4 runs (20 atoms): from 14 s (120 k-points, light settings) to 36 s (324 k-points) on 16 vCPUs (Intel Xeon), summing to 97 s.", "r²SCAN relaxation, 2 runs (20 atoms, 5 steps): 38 s (324 k-points) and 43 s (140 k-points) on 16 vCPUs (Intel Xeon).", "r²SCAN single point with band energies (20 atoms, 168 k-points, bands at 234 k-points): 41 s on 16 vCPUs (Intel Xeon).", "r²SCAN single point with density of states (20 atoms, 72 k-points, 576-point k-mesh for the density of states): 46 s on 16 vCPUs (Intel Xeon).", "r²SCAN+SOC single point with density of states (20 atoms, 72 k-points, 576-point k-mesh for the density of states): 2.8 min on 16 vCPUs (Intel Xeon).", "Together these used 2.0 vCPU-hours."]}}